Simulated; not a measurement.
{"formula": "CsTl2ScI6", "space_group": "R3", "property": "orbital make-up of the electronic states", "method": {"name": "r²SCAN+rVV10, with Löwdin's projections of the states", "program": "our DFT code", "known_error": "In our tests on 61 crystals, our DFT code and VASP agreed within 0.05 eV on a centre and 1 point on a share nine times in ten, but another choice of orbitals often changes a share by 10 to 60% of itself, and typically moves a centre by 0.1 eV, or by 0.3 for an early metal's d and 0.7 for a metal's p."}, "notes": ["Our DFT code projects the states on free atoms' orbitals, made orthogonal by Löwdin's method, and our own script averages over energy, so counts and shares are approximate.", "A shell's centre is the mean energy of the middle 80% of its filled states, over all its element's atoms, and its marks are the means around their 10% and 90% points. Its count includes its share of the bonds, so a formally empty shell has one too.", "Energies are from the valence-band top, and states are counted down to −17 eV. A shell may have gaps between its marks, so its centre is a mean and needn't be a level. Weight in a distant band can pull a mark far out, and the centre too.", "The shares of the highest filled and the lowest empty state are means over any states that are degenerate with them. Those within 0.3 eV can differ, since a flatter band nearby can outweigh that state.", "The rest of the states lies in shells that aren't named, such as most elements' outer s, or in no orbital, as between the atoms. Most metals' empty p shells aren't projected on, so their neighbours' counts and shares take in part of that weight.", "The empty d shell of Cs isn't projected on, so the other atoms' shares take in part of that weight.", "The d shell of Sc is wide enough to take in part of the neighbours' states, so its weight in the filled states can be too high.", "These states are calculated without spin–orbit coupling, which would split Cs 5p, I 5p and Tl 6p.", "The remaining notes are on the crystal's structure and ground state.", "The gap of a halide in r²SCAN+rVV10 is typically 25 to 35% too narrow, by our tests.", "With spin–orbit coupling a gap in r²SCAN+rVV10 is usually too narrow, so it needn't be nearer the real one than the gap without."], "structure": {"cell": {"a": 8.541, "c": 22.023}, "sites": [["Cs", "3a", 0, 0, 0], ["Tl", "3a", 0, 0, 0.1877], ["Tl", "3a", 0, 0, 0.7132], ["Sc", "3a", 0, 0, 0.5158], ["I", "9b", 0.0598, 0.385, 0.1076], ["I", "9b", 0.08, 0.7016, 0.2624]], "relaxed_in": "r²SCAN+rVV10", "starting_structure": "a calculated one from the Alexandria database"}, "values": {"filled_shells": {"Cs 5p": {"electrons_per_atom": 6.0, "centre_eV": -7.79, "lower_mark_eV": -7.8, "upper_mark_eV": -7.7}, "Tl 6s": {"electrons_per_atom": 2.0, "centre_eV": -4.0, "lower_mark_eV": -5.0, "upper_mark_eV": -0.4}, "Tl 6p": {"electrons_per_atom": 1.0, "centre_eV": null, "lower_mark_eV": null, "upper_mark_eV": -0.9}, "Sc 3d": {"electrons_per_atom": 1.6, "centre_eV": null, "lower_mark_eV": null, "upper_mark_eV": -1.1}, "I 5p": {"electrons_per_atom": 5.4, "centre_eV": -1.54, "lower_mark_eV": -2.8, "upper_mark_eV": -0.5}}, "shares_within_0.3_eV_of_the_valence_band_top_percent": {"I 5p": 77, "Tl 6s": 19, "Sc 3d": 2, "Tl 6p": 1, "the rest": 1}, "shares_within_0.3_eV_of_the_conduction_band_bottom_percent": {"Sc 3d": 86, "I 5p": 7, "Tl 6p": 4, "the rest": 3}, "shares_of_the_highest_filled_state_percent": {"I 5p": 71, "Tl 6s": 25, "Sc 3d": 4, "the rest": 1}, "shares_of_the_lowest_empty_state_percent": {"Sc 3d": 86, "Tl 6p": 7, "I 5p": 4, "the rest": 3}}, "ground_state": {"method": "r²SCAN+rVV10", "program": "our DFT code", "energy_above_hull_meV_per_atom": 80, "magnetic_order": "none"}, "notes_on_the_results": {"notes": ["Part of Tl 6p lies far down, among the s bands, which pull its lower mark down to −11.8 eV, and can pull its centre too, which comes out at −3.45 eV, so neither is given as a value.", "Part of Sc 3d lies far down, among the s bands, which pull its lower mark down to −6.6 eV, and can pull its centre too, which comes out at −1.98 eV, so neither is given as a value.", "The highest energy at which Cs 5p holds most of the states is −7.73 eV, and the next band begins 2.55 eV above that."]}, "run_times": {"this_property": ["Our DFT code, r²SCAN+rVV10 single point with density of states (10 atoms, 4×4×4 k-mesh, 8×8×8 k-mesh for the density of states): 64 s on 16 vCPUs (Intel Xeon)."]}}